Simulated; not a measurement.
{"formula": "Rb2AgNbS4", "space_group": "Fddd", "property": "lattice thermal conductivity", "of": {"temperature_K": 300}, "method": {"name": "the phonons' Boltzmann equation with three-phonon, four-phonon and isotope scattering, and wave-like tunnelling between branches, on forces from r²SCAN+rVV10", "program": "The DFT code, phono3py 4.13 and FourPhonon 1.3, with our own scripts for the force constants", "known_error": "In our test of r²SCAN near 300 K on 7 crystals with such strongly damped phonons, it was typically a factor of 1.4 from the measured value, and mostly too low."}, "notes": ["The conductivity is a mean over directions, for the perfect lattice as it is at 0 K, whether or not that survives to this temperature.", "The force constants were fitted to the forces in 86 randomly displaced supercells, with Born charges found by perturbation theory with r²SCAN.", "The strongest bonds set the cubic forces' share, which says little of a loosely held atom.", "The carriers' medians are weighted by the heat that each mode carries, and that of the free path needn't be the product of the other two. These medians follow whichever modes still carry the heat, so more scattering can raise them.", "Branches are counted from the lowest at each wavevector.", "The phonons' mesh has 540 wavevectors, and a listed mode's share of the heat is that of all its equivalent wavevectors together. The modes nearest Γ also stand for the longer waves that the mesh misses, so their shares, and those of the lowest frequencies, depend on the mesh. The four-phonon rates are sampled at random, so the lifetime and share of a mode that is scattered mostly that way can be far off.", "Tunnelling between branches is in the conductivity, and is left out of the shares of the heat and of the medians.", "Wavevectors q are in the reciprocal axes of the conventional cell.", "The remaining notes are on the crystal's structure and ground state.", "r²SCAN+rVV10 puts Cu's and Ag's filled d levels too high, so such a compound's gap is typically 0.6 to 1.1 eV too narrow, and can close."], "caution": "Some of these results are doubtful; see the notes after them.", "structure": {"origin_choice": 2, "cell": {"a": 5.906, "b": 13.459, "c": 23.266}, "sites": [["Rb", "16g", 0.125, 0.125, 0.4443], ["Ag", "8a", 0.125, 0.125, 0.125], ["Nb", "8b", 0.125, 0.125, 0.625], ["S", "32h", 0.0917, 0.2737, 0.9322]], "relaxed_in": "r²SCAN+rVV10", "starting_structure": "a measured one from the Crystallography Open Database"}, "values": {"conductivity_W_per_m_K": 0.45, "conductivity_by_axis_W_per_m_K": {"a": 0.65, "b": 0.35, "c": 0.36}, "isotopically_pure_conductivity_W_per_m_K": 0.46, "conductivity_in_100_nm_grains_W_per_m_K": 0.41, "conductivity_by_axis_within_one_100_nm_grain_W_per_m_K": {"a": 0.61, "b": 0.31, "c": 0.31}, "frequency_below_which_heat_is_carried_in_100_nm_grains_cm-1": {"50%": 35, "90%": 114}, "percent_of_heat_by_the_lowest_three_branches_in_100_nm_grains": 39, "lattice_thermal_diffusivity_mm2_per_s": 0.34, "isochoric_heat_capacity_MJ_per_m3_K": 1.32, "heat_carriers": {"median_free_path_nm": 4.1, "median_speed_km_per_s": 1.5, "median_lifetime_ps": 3.3, "percent_of_heat_capacity_that_carries_half_the_heat": 1.3}, "frequency_below_which_heat_is_carried_cm-1": {"50%": 29, "90%": 113}, "percent_of_heat_by_frequency_cm-1": {"0 to 20": 32, "20 to 40": 29, "40 to 60": 8, "60 to 80": 9, "80 to 100": 7, "100 to 120": 6, "120 to 140": 2, "140 to 160": 3, "over 160": 4}, "percent_of_heat_by_branch": {"1": 18, "2": 18, "3": 8, "4": 10, "5": 5, "6": 2, "7 to 48": 38}, "modes_that_carry_the_most_heat": [{"branch": 2, "at": "q = (0, 1/5, 1/3)", "equivalent_wavevectors": 4, "frequency_cm-1": 11, "speed_km_per_s": 1.6, "lifetime_ps": 40, "percent_of_heat": 2.9}, {"branch": 4, "at": "q = (1/9, 0, 0)", "equivalent_wavevectors": 2, "frequency_cm-1": 27, "speed_km_per_s": 3.9, "lifetime_ps": 7.9, "percent_of_heat": 2.8}, {"branch": 3, "at": "q = (0, 0, 1/3)", "equivalent_wavevectors": 2, "frequency_cm-1": 14, "speed_km_per_s": 2.8, "lifetime_ps": 21, "percent_of_heat": 2.8}, {"branch": 2, "at": "q = (1/9, 0, 1/3)", "equivalent_wavevectors": 4, "frequency_cm-1": 15, "speed_km_per_s": 2.0, "lifetime_ps": 16, "percent_of_heat": 2.3}, {"branch": 1, "at": "q = (0, 1/5, 0)", "equivalent_wavevectors": 2, "frequency_cm-1": 6, "speed_km_per_s": 1.3, "lifetime_ps": 75, "percent_of_heat": 2.1}, {"branch": 2, "at": "q = (0, 0, 1/3)", "equivalent_wavevectors": 2, "frequency_cm-1": 6, "speed_km_per_s": 1.3, "lifetime_ps": 76, "percent_of_heat": 2.1}, {"branch": 2, "at": "q = (1/9, 1/5, 1/3)", "equivalent_wavevectors": 8, "frequency_cm-1": 18, "speed_km_per_s": 1.8, "lifetime_ps": 10, "percent_of_heat": 1.9}, {"branch": 3, "at": "q = (0, 1/5, 0)", "equivalent_wavevectors": 2, "frequency_cm-1": 14, "speed_km_per_s": 2.7, "lifetime_ps": 14, "percent_of_heat": 1.9}], "heat_capacity_weighted_anharmonic_linewidth_percent_of_frequency": 7.9, "cubic_forces_at_classical_thermal_displacements_percent_of_harmonic": 20, "four_phonon_percent_of_heat_carrying_phonons_scattering": 29, "tunnelling_percent_of_conductivity": 31}, "ground_state": {"method": "r²SCAN+rVV10", "program": "dft", "energy_above_hull_meV_per_atom": 0, "magnetic_order": "none"}, "notes_on_the_results": {"notes": ["The conductivity would be 38% higher without four-phonon scattering, and 1% higher in the relaxation-time approximation.", "Our own correction for the longest sound waves, which phono3py's mesh samples poorly, gives 8% of the conductivity.", "The grains' walls are taken to scatter every phonon. The conductivity in grains includes 0.14 W/(m K) of tunnelling, which was calculated again with the walls' scattering added to the modes' widths. The values by axis within one grain include tunnelling.", "Tunnelling isn't calculated again for the mean values without four-phonon scattering and with one isotope of each element, but is held at 0.14 W/(m K).", "By the fitted force constants, the lowest optical mode at Γ is 15 cm⁻¹, with 78% of its kinetic energy on Rb and 21% on S; and the lowest mode of the waves that double the cell, at the zone-boundary point q = (0, 0, 1), is 15 cm⁻¹, with 35% of its kinetic energy on Rb, 25% on S, 22% on Ag and 18% on Nb. Under 40 cm⁻¹ the fit can be off by tens of cm⁻¹, and can hide a weak instability. A mode can be low because its atoms are heavy, so these shares needn't show which atom is held most loosely.", "At 300 K its phonons are strongly damped. Heat then also shifts their frequencies, which is left out, and can change the value by a third or more.", "A separate calculation of its harmonic spectrum, by frozen waves, found no imaginary mode at its own wavevectors."]}, "run_times": {"this_property": ["Drawing of randomly displaced supercells: 2 s on 4 vCPUs (AMD EPYC).", "r²SCAN+rVV10 single point, 90 runs: from 13 s (48 atoms, 6 k-points) to 89 s (80 atoms, 16 k-points) on 16 vCPUs, summing to 38 min.", "r²SCAN DFPT permittivity and Born charges with their ground state (16 atoms, 40 k-points, further k-points of its own for the field's response): 16 s on 16 vCPUs (AMD EPYC).", "phono3py and FourPhonon, phonon Boltzmann transport with three-phonon scattering and randomly sampled four-phonon processes, after a fit of force constants to given forces (16 atoms, 540 three-phonon q-points): 4.4 min on 16 vCPUs (Intel Xeon).", "Together these used 11 vCPU-hours."]}}